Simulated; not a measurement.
{"formula": "Rh2InSi", "space_group": "Pmmn", "property": "electric field gradients and quadrupole couplings", "method": {"name": "r²SCAN", "program": "dft", "known_error": "In our tests on 74 crystals, 83 quadrupole couplings of various elements lay typically 10% from the measured ones, and within 25% four times in five, though small ones can be far off."}, "notes": ["The gradients are for atoms at rest. Vzz is the tensor's principal value of largest size. A coupling is the size of eQVzz/h, for the isotope's tabulated quadrupole moment Q (Stone, IAEA, INDC(NDS)-0833, 2021).", "Spin–orbit coupling is left out, which can move the gradients at and beside In. In our tests it moved some heavy elements' by next to nothing, and Bi's in Bi₂Se₃ by over half."], "caution": "Some of these results are doubtful; see the notes after them.", "structure": {"origin_choice": 2, "cell": {"a": 3.516, "b": 5.739, "c": 6.514}, "sites": [["Rh", "4e", 0.25, 0.5008, 0.1885], ["In", "2a", 0.25, 0.25, 0.5555], ["Si", "2b", 0.25, 0.75, 0.8934]], "relaxed_in": "r²SCAN", "starting_structure": "a calculated one from the Alexandria database"}, "values": {"sites": {"Rh": {"Vzz_1e21_V_per_m2": 8.47, "asymmetry": 0.74}, "In": {"Vzz_1e21_V_per_m2": -12.1, "asymmetry": 0.02, "Vzz_axis": "along c", "isotope": "115In", "quadrupole_coupling_size_MHz": 227, "highest_NQR_line_MHz": 37.8}, "Si": {"Vzz_1e21_V_per_m2": 2.4, "asymmetry": 0.42}}}, "ground_state": {"method": "r²SCAN", "program": "dft", "energy_above_hull_meV_per_atom": 17, "magnetic_order": "none"}, "notes_on_the_results": {"notes": ["By Löwdin's projections, In's p orbital along the axis of Vzz holds 0.75 electrons, and the two across it 0.60 each on average. These counts move charge from anions to cations, so they compare only between sites with like neighbours, and to about 0.03 electron. In our tests an imbalance of under 0.2 electron followed the gradient poorly.", "At Rh and Si, a coarser mesh of k-points may change the gradient by up to a quarter, or by 0.04 × 10²¹ V/m² where it is small."]}, "run_times": {"this_property": ["r²SCAN single point with electric field gradients, 2 runs (8 atoms): 8 s (1,344 k-points) and 17 s (2,880 k-points) on 16 vCPUs (AMD EPYC).", "r²SCAN single point (8 atoms, 660 k-points): 27 s on 4 vCPUs (AMD EPYC).", "Together these used 8.5 vCPU-minutes."]}}